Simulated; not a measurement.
{"formula": "La2Co5B4", "space_group": "C2/m", "property": "orbital make-up of the electronic states", "method": {"name": "r²SCAN, with Löwdin's projections of the states", "program": "our DFT code", "known_error": "In our tests on 61 crystals, our DFT code and VASP agreed within 0.05 eV on a centre and 1 point on a share nine times in ten, but another choice of orbitals often changes a share by 10 to 60% of itself, and typically moves a centre by 0.1 eV, or by 0.3 for an early metal's d and 0.7 for a metal's p."}, "notes": ["Our DFT code projects the states on free atoms' orbitals, made orthogonal by Löwdin's method, and our own script averages over energy, so counts and shares are approximate.", "A shell's centre is the mean energy of the middle 80% of its filled states, over all its element's atoms, and its marks are the means around their 10% and 90% points. Its count includes its share of the bonds, so a formally empty shell has one too.", "Energies are from the Fermi level, and states are counted down to −12 eV, or −17 for La 5d and B 2p. A shell may have gaps between its marks, so its centre is a mean and needn't be a level. Weight in a distant band can pull a mark far out, and the centre too.", "Densities of states are of both spins, and are converged to about 5%, except beside narrow peaks and in dips. Those at the Fermi level are averaged over about 0.1 eV, so beside a steep edge they take in its tail.", "The rest of the states lies in shells that aren't named, such as most elements' outer s, or in no orbital, as between the atoms. Most metals' empty p shells aren't projected on, so their neighbours' counts and shares take in part of that weight.", "The d shell of La is wide enough to take in part of the neighbours' states, so its weight in the filled states and at the Fermi level can be too high.", "The f shell of La is empty in the free atom, so its count is mixed in from other states, and its weight in the filled states and at the Fermi level depends much on the projection.", "The remaining notes are on the crystal's structure and ground state.", "r²SCAN puts the magnetic metals Cr, Fe and Co too low in energy beside many of their compounds, so one that has been made can seem unstable, most of all where that element is among its competing phases.", "r²SCAN can give a metal moments that are too large, or that the real one lacks, and can choose the wrong order."], "caution": "The crystal's structure or ground state is in some doubt; see the notes after the results.", "values": {"filled_shells": {"La 5d": {"electrons_per_atom": 2.3, "centre_eV": -2.71, "lower_mark_eV": -7.3, "upper_mark_eV": -0.6}, "La 4f": {"electrons_per_atom": 0.2, "centre_eV": -1.74, "lower_mark_eV": -4.5, "upper_mark_eV": -0.3}, "Co 3d": {"electrons_per_atom": 7.8, "centre_eV": -2.0, "lower_mark_eV": -4.0, "upper_mark_eV": -0.6}, "B 2p": {"electrons_per_atom": 2.7, "centre_eV": -4.24, "lower_mark_eV": -8.9, "upper_mark_eV": -1.2}}, "states_at_the_fermi_level_per_eV_per_atom": 0.5, "mean_states_per_eV_per_atom_in_ranges_from_the_fermi_level": {"−1.5 to 0 eV": 1.11, "−0.3 to 0 eV": 0.62, "0 to 0.3 eV": 0.53, "0 to 1.5 eV": 0.51}, "shares_at_the_fermi_level_percent": {"Co 3d": 66, "B 2p": 14, "La 5d": 10, "La 4f": 2, "the rest": 7}, "states_at_the_fermi_level_per_eV_per_atom_of_its_element": {"La 5d": 0.27, "La 4f": 0.066, "Co 3d": 0.72, "B 2p": 0.2}}, "structure": {"cell": {"a": 9.776, "b": 5.188, "c": 6.702, "beta": 125.5}, "sites": [["La", "4i", 0.2801, 0, 0.8558], ["Co", "2a", 0, 0, 0], ["Co", "8j", 0.0772, 0.2505, 0.3789], ["B", "4i", 0.2238, 0, 0.3508], ["B", "4i", 0.4027, 0, 0.3605]], "relaxed_in": "r²SCAN", "starting_structure": "a calculated one from the Alexandria database"}, "ground_state": {"method": "r²SCAN", "program": "our DFT code", "energy_above_hull_meV_per_atom": 127, "magnetic_order": "ferromagnetic", "kind_of_order_is_decided_in_this_method": false}, "notes_on_the_results": {"notes": ["Within 1.5 eV of the Fermi level the density of states, per eV and atom and averaged over about 0.1 eV, is highest (1.52) at −1.30 eV. Within 1.5 eV of the Fermi level it is lowest (0.42) at +1.10 eV.", "The remaining notes are on the crystal's structure and ground state.", "Another structure of this formula, one built by analogy with a form of La₂Rh₅B₄, in space group Fmmm, lies 82 meV per atom below the crystal.", "The magnetic order is undecided, since the lowest states are too close to rank with confidence."]}, "run_times": {"this_property": ["Our DFT code, r²SCAN single point with density of states (11 atoms, 8×8×8 k-mesh, 15×15×15 k-mesh for the density of states, spin-polarised): 85 s on 16 vCPUs (AMD EPYC)."]}}